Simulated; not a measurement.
{"material": "amorphous SiO₂/largely crystalline HfO₂ with an oxide layer of 75% Li and 25% Th", "family": "dipole layers between amorphous silica and largely crystalline hafnia", "design": {"dopant": "Th", "codopant": "Li", "share": 75}, "added_cations_1e14_per_cm2": {"Li": 5.44, "Th": 1.81}, "method": "Learned potentials made this structure. NEP89 quenched the two films, and PET-MAD relaxed them, and then, with every mass set to 25 u, melted the middle of the stack at 5000 K, held it at 3200 K for 4.5 ps, cooled it to 1400 K in 9 ps and then to 100 K, and relaxed it. r²SCAN at 500 eV (PAW, Γ point, dipole correction) then relaxed it for up to 12 steps, towards 0.12 eV/Å. Atoms tagged 0 stayed where the potentials put them, and those tagged 2 moved as one body. The undoped stacks' and crystalline oxides' values were calculated beforehand in the DFT code, with the same PAW files. A threshold shift is the vacuum step of a blank, which is the same stack with a layer of HfO₂, less this stack's.", "check_against_measurements": "This method missed its check: for six elements, differences between mean shifts were 0.32 V off, where 0.25 was allowed and predicting no change gives 0.44. That supports a large change's direction, and not its size. The other quantities are unchecked. No measured shift was compared for Li. No measured shift was compared for Th.", "limits": "There is no silicon channel, gate metal or fixed charge, and the layer was put at the interface by hand. The potentials have no explicit long-range electrostatics. PET-MAD's energies favour large dipoles more than r²SCAN's do, so it probably exaggerates differences between layers. The slab's free faces can set its gap. The melt's height is fixed by an assumed volume for each oxide, which the added thickness mostly repeats.", "note": "This is one small glass. Its step scatters from glass to glass by 0.6 to 1.2 V, depending on the layer, so only the mean of many is a prediction. A state's shares are as the DFT code divides it among the atoms, and another division would give other shares.", "zero_of_the_shifts": "The blank only adds HfO₂ to HfO₂, which should shift nothing, yet its vacuum step lies 0.26 ± 0.05 V from that of the stack with no layer, for an unknown cause. So the zero of these shifts is unsure by about that much, and those from the blank were mostly more negative than the measured ones.", "threshold_shift_of_all_cells_V": {"mean": -0.895, "standard_error": 0.072, "cells": 128, "mean_from_the_stack_with_no_layer": -0.631}, "r2SCAN": {"vacuum_step_hafnia_less_silica_eV": -0.657, "slab_gap_eV": 4.519, "highest_filled_state_shares": {"O": 0.89, "Si": 0.0, "Hf": 0.04, "Li": 0.0, "Th": 0.07}, "lowest_empty_state_shares": {"O": 0.4, "Si": 0.0, "Hf": 0.6, "Li": 0.0, "Th": 0.0}, "threshold_shift_V": -0.969, "largest_force_left_eV_per_angstrom": 0.085, "dopants": {"Li": {"effective_coordination_number": 3.03, "oxygen_bond_angstrom": 1.941, "share_of_its_oxygens_on_Si": 0.47, "share_of_its_oxygens_on_Hf": 0.65}, "Th": {"effective_coordination_number": 7.1, "oxygen_bond_angstrom": 2.365, "share_of_its_oxygens_on_Si": 0.2, "share_of_its_oxygens_on_Hf": 0.87}}, "Si_O_Si_bridges": 42, "oxygens_on_one_Si": 12, "O_O_bonds": 0}, "structure_from_the_learned_potentials": {"cell_angstrom": [10.5, 10.5, 28.0], "elements": "O Si O O O O O O O O O O O Si Si Si O O Si Si O O O O Si Si O Si Si O Si O Si O O O O Si O Si Si O O O Si O O O O O Si O O O O O O O Si O Si O Si O O Si Si Si Si O O O O Hf O O O Hf O O O Hf O O Hf O O Hf Hf O O Hf O O O O Hf O O O O Hf Hf O Hf O Hf Hf O Hf O O O Hf O O Hf O O Hf O O O Hf Hf O Hf O O O O Hf Hf O O Hf O O O O O Hf O O Li O Th Li O Li Li O O O Li O Th Li O", "tags": "100110001110111100110010000011100110110001111101011010011110000111001100121121222111221122211111122121222221211212221121221121112212211221112221111111111111111", "positions_angstrom": [[6.317, 1.086, 12.301], [8.002, 7.991, 6.017], [7.133, 3.147, 7.388], [7.935, 6.545, 9.449], [1.514, 6.383, 10.651], [8.863, 3.274, 5.48], [6.727, 7.056, 5.63], [1.797, 2.548, 8.467], [9.372, 7.554, 12.307], [9.176, 5.966, 14.359], [4.273, 9.976, 12.873], [3.029, 1.208, 6.553], [0.782, 1.548, 13.016], [4.853, 0.477, 11.714], [0.111, 6.566, 15.052], [3.972, 10.312, 14.419], [7.755, 9.486, 5.355], [6.931, 1.698, 5.131], [6.08, 5.092, 11.95], [2.313, 7.722, 11.204], [6.109, 5.636, 7.763], [7.339, 0.576, 7.492], [0.522, 4.308, 9.576], [2.779, 5.827, 8.369], [5.842, 5.8, 6.176], [6.678, 1.872, 8.258], [9.803, 2.257, 7.936], [6.895, 0.259, 5.933], [4.558, 8.968, 9.464], [2.745, 9.628, 15.172], [8.261, 6.948, 13.379], [10.271, 7.116, 8.148], [10.006, 3.238, 6.617], [0.172, 1.722, 10.417], [6.658, 3.589, 11.881], [5.298, 10.439, 5.935], [5.753, 5.526, 10.422], [7.231, 2.168, 11.455], [10.113, 4.796, 7.063], [2.876, 5.554, 6.769], [8.895, 7.682, 8.807], [7.102, 1.964, 9.828], [1.174, 6.134, 13.917], [5.264, 10.001, 10.481], [9.965, 8.822, 11.446], [8.748, 2.173, 12.048], [8.03, 8.326, 7.602], [3.008, 4.176, 10.502], [1.516, 6.285, 6.184], [2.663, 3.871, 14.027], [10.14, 1.308, 11.914], [4.183, 9.732, 8.101], [3.925, 1.684, 11.34], [0.881, 2.665, 5.968], [4.234, 6.1, 6.045], [9.351, 8.716, 9.951], [3.186, 7.287, 12.452], [3.179, 8.393, 10.041], [2.024, 5.116, 9.723], [3.01, 3.944, 6.576], [10.464, 6.344, 6.724], [6.355, 4.455, 5.361], [4.367, 0.51, 7.139], [0.354, 5.935, 16.53], [9.595, 10.281, 11.988], [6.331, 6.369, 9.188], [2.219, 2.569, 6.887], [7.271, 3.165, 5.775], [0.338, 2.726, 9.182], [5.603, 7.799, 9.137], [9.401, 7.14, 5.718], [5.075, 1.674, 8.041], [7.397, 7.086, 19.309], [9.133, 10.142, 22.441], [2.579, 4.667, 17.777], [0.632, 10.15, 18.577], [5.633, 8.678, 21.047], [7.222, 3.348, 17.471], [2.133, 0.901, 20.861], [2.134, 3.426, 21.049], [7.383, 0.935, 22.817], [3.845, 8.496, 16.552], [0.342, 5.053, 19.122], [9.479, 10.216, 16.779], [7.382, 7.56, 21.337], [3.881, 6.186, 22.808], [5.229, 9.879, 15.403], [3.218, 5.891, 13.874], [2.133, 10.143, 22.442], [3.884, 8.994, 22.868], [9.131, 0.895, 20.858], [5.581, 0.74, 18.739], [0.054, 3.033, 15.174], [8.58, 4.766, 17.653], [2.14, 7.888, 17.373], [5.733, 1.806, 16.991], [6.087, 1.715, 15.017], [3.883, 0.936, 22.812], [2.133, 8.676, 21.05], [8.923, 7.719, 17.364], [5.634, 6.152, 20.856], [2.009, 6.266, 18.709], [3.883, 2.311, 21.342], [9.133, 3.421, 21.052], [5.633, 4.895, 22.438], [7.38, 3.745, 22.867], [3.881, 7.562, 21.339], [2.228, 0.905, 18.585], [7.382, 8.994, 22.864], [0.214, 8.62, 17.218], [3.854, 7.105, 19.226], [0.384, 3.742, 22.867], [7.218, 2.195, 19.211], [5.634, 10.144, 22.441], [9.134, 8.673, 21.049], [0.38, 6.184, 22.817], [9.217, 6.278, 18.754], [7.312, 10.229, 18.387], [9.136, 6.145, 20.856], [1.804, 2.273, 14.607], [2.127, 6.15, 20.858], [3.884, 3.745, 22.867], [3.867, 6.864, 15.404], [9.214, 0.714, 18.602], [0.382, 7.556, 21.342], [7.513, 8.05, 14.213], [5.649, 6.434, 18.681], [3.901, 10.153, 18.126], [0.384, 8.992, 22.869], [7.382, 6.186, 22.809], [3.904, 2.058, 19.206], [2.132, 4.894, 22.44], [7.382, 2.308, 21.343], [0.326, 7.548, 19.152], [5.682, 7.838, 17.234], [0.383, 2.308, 21.341], [5.633, 3.428, 21.047], [4.795, 5.032, 12.883], [7.613, 0.586, 15.004], [0.45, 2.079, 19.179], [5.636, 0.902, 20.86], [9.133, 4.893, 22.441], [0.381, 0.933, 22.813], [7.124, 3.341, 15.384], [0.315, 6.096, 12.224], [8.98, 2.183, 17.311], [0.435, 3.665, 17.385], [3.615, 3.423, 12.119], [7.282, 5.996, 12.538], [3.417, 2.516, 9.815], [8.838, 4.011, 14.651], [0.008, 8.165, 15.234], [3.968, 1.457, 14.509], [5.709, 4.607, 17.998], [9.284, 1.3, 15.616], [1.979, 1.828, 16.775], [7.472, 9.09, 16.163], [4.05, 3.592, 18.025], [1.069, 8.708, 11.537]]}, "structure_after_r2SCAN": {"cell_angstrom": [10.5, 10.5, 28.0], "elements": "O Si O O O O O O O O O O O Si Si Si O O Si Si O O O O Si Si O Si Si O Si O Si O O O O Si O Si Si O O O Si O O O O O Si O O O O O O O Si O Si O Si O O Si Si Si Si O O O O Hf O O O Hf O O O Hf O O Hf O O Hf Hf O O Hf O O O O Hf O O O O Hf Hf O Hf O Hf Hf O Hf O O O Hf O O Hf O O Hf O O O Hf Hf O Hf O O O O Hf Hf O O Hf O O O O O Hf O O Li O Th Li O Li Li O O O Li O Th Li O", "tags": "100110001110111100110010000011100110110001111101011010011110000111001100121121222111221122211111122121222221211212221121221121112212211221112221111111111111111", "positions_angstrom": [[6.231, 1.142, 12.256], [8.002, 7.991, 6.017], [7.133, 3.147, 7.388], [7.931, 6.549, 9.452], [1.434, 6.462, 10.591], [8.863, 3.274, 5.48], [6.727, 7.056, 5.63], [1.797, 2.548, 8.467], [9.281, 7.629, 12.204], [9.04, 6.164, 14.29], [4.08, 10.099, 12.708], [3.029, 1.208, 6.553], [0.687, 1.604, 12.96], [4.798, 0.547, 11.593], [-0.019, 6.805, 14.907], [3.734, 10.533, 14.219], [7.755, 9.486, 5.355], [6.931, 1.698, 5.131], [5.99, 5.14, 11.945], [2.246, 7.793, 11.152], [6.109, 5.636, 7.763], [7.339, 0.576, 7.492], [0.499, 4.332, 9.553], [2.779, 5.827, 8.369], [5.842, 5.8, 6.176], [6.678, 1.872, 8.258], [9.803, 2.257, 7.936], [6.895, 0.259, 5.933], [4.559, 8.97, 9.457], [2.486, 9.906, 14.987], [8.129, 7.102, 13.274], [10.271, 7.116, 8.148], [10.006, 3.238, 6.617], [0.129, 1.744, 10.388], [6.579, 3.631, 11.918], [5.298, 10.439, 5.935], [5.706, 5.507, 10.389], [7.162, 2.228, 11.443], [10.113, 4.796, 7.063], [2.876, 5.554, 6.769], [8.895, 7.682, 8.807], [7.08, 2.018, 9.82], [1.044, 6.292, 13.807], [5.286, 10.016, 10.438], [9.913, 8.896, 11.391], [8.683, 2.241, 12.008], [8.03, 8.326, 7.602], [2.95, 4.255, 10.525], [1.516, 6.285, 6.184], [2.496, 4.036, 13.974], [10.056, 1.356, 11.868], [4.183, 9.732, 8.101], [3.952, 1.785, 11.148], [0.881, 2.665, 5.968], [4.234, 6.1, 6.045], [9.338, 8.78, 9.884], [3.126, 7.362, 12.392], [3.154, 8.43, 10.001], [1.977, 5.173, 9.717], [3.01, 3.944, 6.576], [10.464, 6.344, 6.724], [6.355, 4.455, 5.361], [4.367, 0.51, 7.139], [0.187, 6.26, 16.43], [9.496, 10.339, 11.933], [6.324, 6.369, 9.19], [2.219, 2.569, 6.887], [7.271, 3.165, 5.775], [0.334, 2.747, 9.169], [5.597, 7.797, 9.135], [9.401, 7.14, 5.718], [5.075, 1.674, 8.041], [7.074, 7.364, 19.056], [8.793, 10.446, 22.19], [2.275, 4.908, 17.595], [0.322, 10.424, 18.368], [5.292, 8.983, 20.797], [6.924, 3.646, 17.206], [1.793, 1.206, 20.61], [1.794, 3.731, 20.798], [7.043, 1.24, 22.566], [3.562, 8.783, 16.407], [0.012, 5.328, 18.921], [9.183, 10.467, 16.552], [7.042, 7.864, 21.086], [3.541, 6.491, 22.558], [4.971, 10.124, 15.222], [3.094, 6.006, 13.833], [1.793, 10.448, 22.191], [3.544, 9.298, 22.618], [8.791, 1.2, 20.607], [5.288, 1.07, 18.494], [-0.164, 3.263, 14.992], [8.318, 5.034, 17.371], [1.843, 8.234, 17.194], [5.427, 2.113, 16.73], [5.85, 1.997, 14.762], [3.543, 1.24, 22.561], [1.793, 8.981, 20.799], [8.625, 7.955, 17.066], [5.294, 6.457, 20.605], [1.676, 6.538, 18.446], [3.543, 2.616, 21.091], [8.793, 3.726, 20.802], [5.293, 5.2, 22.187], [7.04, 4.05, 22.616], [3.541, 7.867, 21.088], [1.941, 1.138, 18.412], [7.042, 9.298, 22.613], [-0.083, 8.891, 16.996], [3.528, 7.393, 18.96], [0.044, 4.047, 22.616], [6.87, 2.519, 18.963], [5.294, 10.449, 22.19], [8.794, 8.977, 20.798], [0.04, 6.488, 22.566], [8.885, 6.552, 18.506], [7.003, 10.532, 18.136], [8.796, 6.45, 20.606], [1.602, 2.445, 14.539], [1.787, 6.455, 20.608], [3.543, 4.05, 22.616], [3.588, 7.069, 15.354], [8.914, 0.984, 18.37], [0.042, 7.861, 21.092], [7.331, 8.245, 13.999], [5.324, 6.706, 18.447], [3.61, 10.435, 17.93], [0.043, 9.297, 22.618], [7.042, 6.491, 22.558], [3.586, 2.351, 18.967], [1.792, 5.199, 22.19], [7.042, 2.613, 21.092], [-0.023, 7.832, 18.904], [5.412, 8.138, 17.034], [0.043, 2.612, 21.09], [5.293, 3.732, 20.796], [4.709, 5.104, 12.885], [7.355, 0.868, 14.833], [0.118, 2.353, 18.947], [5.295, 1.206, 20.609], [8.793, 5.198, 22.19], [0.041, 1.238, 22.562], [6.866, 3.629, 15.131], [0.187, 6.114, 12.126], [8.677, 2.449, 17.086], [0.129, 3.92, 17.21], [3.508, 3.447, 12.105], [7.195, 6.072, 12.472], [3.472, 2.694, 9.706], [8.637, 4.228, 14.472], [-0.135, 8.405, 15.007], [3.75, 1.676, 14.236], [5.417, 4.892, 17.741], [9.016, 1.55, 15.416], [1.722, 2.083, 16.616], [7.18, 9.343, 15.945], [3.76, 3.845, 17.725], [1.017, 8.799, 11.475]]}, "run_times": ["melt and quench of 2 cells with the learned potential PET-MAD, 64 runs (159 atoms): 2,558 to 6,768 s each on 4 vCPUs (AMD EPYC, Intel Xeon).", "r²SCAN relaxation, 128 runs (159 atoms): 116 to 1,027 s each on 16 vCPUs (AMD EPYC, Intel Xeon).", "HSE06 single point, 4 runs (159 atoms): 545 to 753 s each on 16 vCPUs (Intel Xeon)."]}